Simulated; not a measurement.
{"series": "dissociative adsorption, as the site changes (reaction: Ge₂H₆(g) → Ge₂H₅* + H*; crystal: Si; face: (001)-2×1; cover of the other sites: none; site's atoms: Ge and Ge)", "what_changes": "the site", "about": "These values are gathered from the members' own records, and the series may have further members that aren't given here. A pair of members is compared in the methods that have both. The methods disagree on it if two put it in opposite orders, each by more than any stated margin, and it's otherwise too close to tell if one is within that margin. Signs are counted likewise. A percentage is null where the mean size is within the margin. Agreement between methods doesn't show that they're right.", "quantities": [{"quantity": "the barrier from the lowest earlier minimum on the surface to the saddle, in eV"}, {"quantity": "the largest rise on the whole way from the reactants to the products, any desorption included, in eV"}, {"quantity": "the saddle's energy from the gas, in eV"}, {"quantity": "the adsorption energy, in eV", "methods_and_checks": ["Plane-wave PAW DFT on slabs in the DFT code, with no zero-point terms. A learned potential proposed the structures, r²SCAN+rVV10 converged them, and any other method is a single point on those. This sort of step missed our check against measurements. Against 3 measured activation energies of hydrides' and HCl's sticking on Si(001) and Ge(001), with zero-point terms added and the lowest of our mechanisms for each, r²SCAN+rVV10 was off by 0.33 eV on average (98% of their mean size), and too low in each. On the same structures the error was 0.26 eV (77%) in HSE06-D3(BJ), 0.21 eV (62%) in rev-vdW-DF2, 0.19 eV (57%) in RPBE. An apparent activation energy of sticking is only a rough measure of the saddle's energy from the gas. RPBE has no dispersion term, so can put a state that dispersion binds, as it does a large adsorbed molecule, far too high. The methods' agreement is therefore also counted without it."], "members": [{"member": "at neighbouring atoms of two dimers in one row (bare Ge and bare Ge)", "note": "Its own record lists a doubt.", "r²SCAN+rVV10": -0.7, "HSE06-D3(BJ)": -0.89, "rev-vdW-DF2": -0.67, "RPBE": 0.01}, {"member": "at the two atoms of one dimer (bare Ge and bare Ge)", "note": "Its own record lists a doubt.", "r²SCAN+rVV10": -0.74, "HSE06-D3(BJ)": -0.92, "rev-vdW-DF2": -0.71, "RPBE": -0.01}], "agreement": {"margin": 0.03, "all methods but RPBE": {"on_each_member's_sign": {"agree": 2, "disagree": 0}, "on_each_pair's_order": {"agree": 0, "disagree": 0, "too_close_to_tell": 1}}, "all methods": {"on_each_member's_sign": {"agree": 0, "disagree": 0, "too_close_to_tell": 2}, "on_each_pair's_order": {"agree": 0, "disagree": 0, "too_close_to_tell": 1}}, "HSE06-D3(BJ) against r²SCAN+rVV10": {"on_each_member's_sign": {"agree": 2, "disagree": 0}, "on_each_pair's_order": {"agree": 0, "disagree": 0, "too_close_to_tell": 1}, "mean_difference": -0.185, "mean_absolute_difference_as_percent_of_the_mean_size": 25.7, "mean_absolute_difference_in_changes_between_members_as_percent_of_their_mean_size": 25.0}, "rev-vdW-DF2 against r²SCAN+rVV10": {"on_each_member's_sign": {"agree": 2, "disagree": 0}, "on_each_pair's_order": {"agree": 1, "disagree": 0}, "mean_difference": 0.03, "mean_absolute_difference_as_percent_of_the_mean_size": 4.2, "mean_absolute_difference_in_changes_between_members_as_percent_of_their_mean_size": 0.0}, "RPBE against r²SCAN+rVV10": {"on_each_member's_sign": {"agree": 0, "disagree": 0, "too_close_to_tell": 2}, "on_each_pair's_order": {"agree": 0, "disagree": 0, "too_close_to_tell": 1}, "mean_difference": 0.72, "mean_absolute_difference_as_percent_of_the_mean_size": 100.0, "mean_absolute_difference_in_changes_between_members_as_percent_of_their_mean_size": 50.0}}}, {"quantity": "the reaction energy, in eV", "methods_and_checks": ["Plane-wave PAW DFT on slabs in the DFT code, with no zero-point terms. A learned potential proposed the structures, r²SCAN+rVV10 converged them, and any other method is a single point on those. This sort of step missed our check against measurements. Against 3 measured activation energies of hydrides' and HCl's sticking on Si(001) and Ge(001), with zero-point terms added and the lowest of our mechanisms for each, r²SCAN+rVV10 was off by 0.33 eV on average (98% of their mean size), and too low in each. On the same structures the error was 0.26 eV (77%) in HSE06-D3(BJ), 0.21 eV (62%) in rev-vdW-DF2, 0.19 eV (57%) in RPBE. An apparent activation energy of sticking is only a rough measure of the saddle's energy from the gas. RPBE has no dispersion term, so can put a state that dispersion binds, as it does a large adsorbed molecule, far too high. The methods' agreement is therefore also counted without it."], "members": [{"member": "at neighbouring atoms of two dimers in one row (bare Ge and bare Ge)", "note": "Its own record lists a doubt. In rev-vdW-DF2 and RPBE another of its products lies lower.", "r²SCAN+rVV10": -2.02, "HSE06-D3(BJ)": -2.12, "rev-vdW-DF2": -1.54, "RPBE": -0.81}, {"member": "at the two atoms of one dimer (bare Ge and bare Ge)", "note": "Its own record lists a doubt.", "r²SCAN+rVV10": -2.14, "HSE06-D3(BJ)": -2.31, "rev-vdW-DF2": -1.83, "RPBE": -1.09}], "agreement": {"margin": 0.03, "all methods but RPBE": {"on_each_member's_sign": {"agree": 2, "disagree": 0}, "on_each_pair's_order": {"agree": 1, "disagree": 0}}, "all methods": {"on_each_member's_sign": {"agree": 2, "disagree": 0}, "on_each_pair's_order": {"agree": 1, "disagree": 0}}, "HSE06-D3(BJ) against r²SCAN+rVV10": {"on_each_member's_sign": {"agree": 2, "disagree": 0}, "on_each_pair's_order": {"agree": 1, "disagree": 0}, "mean_difference": -0.135, "mean_absolute_difference_as_percent_of_the_mean_size": 6.5, "mean_absolute_difference_in_changes_between_members_as_percent_of_their_mean_size": 58.3}, "rev-vdW-DF2 against r²SCAN+rVV10": {"on_each_member's_sign": {"agree": 2, "disagree": 0}, "on_each_pair's_order": {"agree": 1, "disagree": 0}, "mean_difference": 0.395, "mean_absolute_difference_as_percent_of_the_mean_size": 19.0, "mean_absolute_difference_in_changes_between_members_as_percent_of_their_mean_size": 141.7}, "RPBE against r²SCAN+rVV10": {"on_each_member's_sign": {"agree": 2, "disagree": 0}, "on_each_pair's_order": {"agree": 1, "disagree": 0}, "mean_difference": 1.13, "mean_absolute_difference_as_percent_of_the_mean_size": 54.3, "mean_absolute_difference_in_changes_between_members_as_percent_of_their_mean_size": 133.3}}}]}